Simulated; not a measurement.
{"property": "binding of a point defect to a dislocation", "host": "AlAs", "host_structure": "zinc-blende", "dislocation": "perfect 60° dislocation", "burgers_vector": "1/2⟨110⟩, 4.02 Å long", "line": "⟨110⟩", "glide_plane": "{111}", "core": "As core", "form": "glide set, with a 5/7 ring and a single period (rings as seen along the line)", "defect": "Sn in place of Al", "series": ["Substitutes for Al, and its vacancy, at the perfect 60° dislocation (As core) in AlAs, by defect", "Sn in place of Al at the dislocations of AlAs, by dislocation"], "definition": "The defect's energy in the perfect crystal less that at its best place found at the core, each over the same cell without it, so that a positive value means attraction. The defect is defined by the atoms added and removed, and may take any shape. The main value has the Fermi level at the middle of each method's own gap, and on each side the charge that HSE06 makes stable there, among those found. The cores' own bands keep their filling.", "cell": "A periodic cell of 576 atoms, 16.1 Å long along the line, has two straight dislocations of opposite sign. Each lies 20 Å from the nearest other, and the cell was strained to cancel its mean stress, except along the line. They were begun undissociated, and the cell is too small for widely split partials. The two cores are chemically unlike, and can carry opposite charges, which shifts each one's electrostatic potential. One dislocation takes the defect.", "method": "Plane-wave PAW DFT in our DFT code, at 0 K, with no vibrations or spin–orbit coupling. Every run has a cutoff of 330 eV (the middle of its fade, and below the program's default for many elements), with our DFT code's larger frozen core for As, and Gaussian smearing of 0.01 eV. r²SCAN relaxed the structures, at its own lattice. The values in HSE06 and a dielectric-dependent r²SCAN hybrid (12.1% exact exchange, which is 1/ε∞ in r²SCAN) are single points on those. Each supercell's energy follows our DFT code's search for lower electronic states, magnetic ones included. The reference is a perfect supercell of 576 atoms with the same length along the line. Forces are under 0.02 eV/Å, at the k-point (¼, ¼, ¼). Charged cells have Kumagai and Oba's correction, with r²SCAN's static permittivity (a mean of 10.3), and the two cells are aligned by the potential at the atoms farthest from the cores. A charge counts only where our own test finds its carriers bound to the defect, and not spread through the cell or along a core. A carrier that only a hybrid's own relaxation would trap is missed.", "search": "At the core the learned potential PET-MAD made 55 relaxations, from unlike sites and from random leaps. At each charge of the main search another learned potential relaxed 34 starts. DFT relaxed 25 structures: the lowest of those and some sites picked for their strain or bonding, and at other charges its own lowest and some with a bond opened. The perfect crystal was searched likewise, with 7 in DFT.", "known_errors": "This kind of calculation missed its small check against measurements. In Si, r²SCAN binds neutral O 44% and neutral B 90% more strongly than measured, and neutral Au 53% more weakly, though measurements average over sites. A weaker check of sites, mostly against images of nitride alloys, passed with 9 of 10: in eight cases in GaN, AlN and diamond (four from one experiment) r²SCAN puts the solute on the observed side of the core, as its size alone would, and in GaN it picks the dislocation that gathers more Al, but not the one that gathers more Mg. Binding energies in other hosts, and the charge levels, are unchecked. In 15 repeats, a cell with 1.8 times the atoms changed r²SCAN's binding by 0.025 eV (3%) on average, and by up to 0.08 eV (20%) for a charged dopant in GaAs. In 5, a longer line changed it by 0.016 eV (1%) on average. In 29 random cases, two searches from different seeds, one twice as wide and neither with exchanges of atoms, gave main values within 0.05 eV in 25. For a vacancy and an interstitial in SiC they differed by 0.6 and 0.7 eV (19 and 66%). In 6 cases the energy at some charge differed by over 0.1 eV, so the other charges and the levels are less sure. On 67 bindings in 14 semiconductors, r²SCAN in VASP differed by 0.024 eV (2%) on average, and at most by 0.18 eV (43%), for Cu in InP. That leaves out five in which VASP ended in another spin state, and those in which it gave no value. In 58 tests of r²SCAN, PBEsol and RPBE on small cells, these settings gave forces within 0.5% of those at 600 eV with the default cores.", "doubts": ["A charged defect's binding here includes the electrostatic potential of a charged line, which depends on the distance to the other core, and in a real crystal on its screening."], "charge": {"at_the_core": 1, "in_the_perfect_crystal": 1}, "binding_energy_eV": {"r²SCAN": 0.37, "HSE06": 0.36, "dielectric-dependent r²SCAN hybrid": 0.36}, "agreement": "All find attraction. They span 0.01 eV, or 3% of their mean size.", "by_charge": {"+2": {"r²SCAN at the core": "4 As at 2.55–2.72 Å, 1.0 μB, but not stable while the clean core is neutral, so the core itself may hold these carriers", "r²SCAN in the perfect crystal": "not calculated"}, "+1": {"r²SCAN at the core": "4 As at 2.55–2.72 Å, 0.0 μB", "r²SCAN in the perfect crystal": "4 As at 2.60 Å, 0.0 μB", "binding_eV": {"r²SCAN": 0.37, "HSE06": 0.36}}, "0": {"r²SCAN at the core": "4 As at 2.69–2.87 Å, 1.0 μB, but not stable while the clean core is neutral, so the core itself may hold these carriers", "r²SCAN in the perfect crystal": "4 As at 2.67–2.68 Å, 1.0 μB"}, "−1": {"r²SCAN at the core": "4 As at 2.56–2.66 Å, 0.0 μB, but not stable while the clean core is neutral, so the core itself may hold these carriers", "r²SCAN in the perfect crystal": "3 As + 3 Al at 2.62–3.12 Å, 0.0 μB, and metastable, as freeing carriers to a band gains 0.22 eV"}, "−3": {"r²SCAN at the core": "changes the other dislocation's bonds, probably by passing carriers to it", "r²SCAN in the perfect crystal": "not calculated"}}, "charge_levels": {"about": "Transitions between the charges that count, in eV above the perfect crystal's valence edge, so with no shallow, hydrogen-like ones. HSE06 has only the charges that r²SCAN makes stable, or nearly so, in or near its gap, at the core or in the crystal. The core's are given only within the window in which the clean core stays neutral, as judged by the clean array's bands and by opening or forming a bond to trap two carriers, with like trials of one. Here it's narrowed by a deeper trap, which separate runs found by relaxing a guest's charged form without the guest.", "r²SCAN": {"crystal's_gap": 1.81, "in_the_perfect_crystal": "none found", "window": [0.59, 1.35], "at_the_core": "none found", "binding_eV_with_the_Fermi_level_at_the_window's_ends": [0.37, 0.4]}, "HSE06": {"crystal's_gap": 2.09, "in_the_perfect_crystal": "none found", "window": [0.83, 1.65], "at_the_core": "none found", "binding_eV_with_the_Fermi_level_at_the_window's_ends": [0.36, 0.39]}}, "by_place": {"about": "r²SCAN's binding at each unlike place that it relaxed, with the charge +1 there and in the perfect crystal.", "columns": ["x from the core's middle (Å)", "y", "the clean site's volume (% over the crystal's)", "nearest atoms", "binding (eV)"], "rows": [[2.8, 0.7, 0.1, "4 As at 2.55–2.72 Å", 0.37], [1.3, -2.6, -6.2, "4 As at 2.56–2.61 Å", 0.28], [1.0, 3.9, 9.2, "4 As at 2.63–2.73 Å", 0.26], [-2.2, 0.8, -3.4, "4 As at 2.59–2.70 Å", 0.21], [2.3, 0.7, 0.1, "4 As at 2.55–2.75 Å", 0.12], [-8.4, 10.7, 0.1, "4 As at 2.60–2.61 Å", 0.04, "between the dislocations"]]}, "structures_in_r²SCAN": {"about": "Of the main states. Atoms are given in Å from the guest, with z along the line, and at the core y normal to {111}. The crystal's nearest neighbours are 2.46 Å apart. A Löwdin charge depends on its basis, and suits only a comparison of the two places.", "clean_core": {"period_ang": 4.02, "in_8.03_ang_of_line": {"rings_of_3_4_5_or_7_atoms": {"5": 2, "7": 6}, "atoms_without_their_four_usual_neighbours": {"As bonded to 2 Al and 1 As": 2, "As bonded to 3 Al and 1 As": 2}}, "shortest_and_longest_bonds_ang": {"Al–As": [2.38, 2.6], "As–As": [2.46, 2.46]}, "least_and_greatest_bond_angle_deg": [81, 135]}, "at_the_core": {"ang_from_the_core's_middle": 2.8, "side": "away from the extra half-plane (stretched)", "clean_site's_Voronoi_volume_percent_over_the_crystal's": 0.1, "clean_site's_neighbours": {"As": 4}, "electron's_potential_energy_at_the_clean_site_over_the_far_atoms'_eV": 0.21, "nearest_atoms": "4 As at 2.55–2.72 Å", "ang_off_its_site": 0.04, "host_atoms_that_moved_over_0.3_bonds": 0, "Lowdin_charge_e": 0.49, "moment_added_to_the_cell_muB": 0.0, "charge_correction_eV": 0.07, "atoms": ["Sn 0.00 0.00 0.00", "As -2.13 -0.91 1.07", "As 1.36 -0.84 -2.03", "As -0.48 2.61 -0.12", "As 1.34 -0.78 2.24", "As -2.01 -0.88 -3.04", "Al -1.53 -3.31 1.06", "Al 1.90 3.43 0.00", "Al 1.80 -3.22 -1.35", "Al 3.58 0.16 -1.78", "Al -0.06 0.03 -4.07", "Al -0.02 0.04 4.09", "Al -1.82 3.24 1.90", "As -0.40 -4.08 -0.98", "Al 3.58 0.17 2.26", "As -4.18 -0.99 -0.28", "Al -1.82 3.24 -2.19"]}, "in_the_perfect_crystal": {"nearest_atoms": "4 As at 2.60 Å", "ang_off_its_site": 0.0, "host_atoms_that_moved_over_0.3_bonds": 0, "Lowdin_charge_e": 0.52, "moment_added_to_the_cell_muB": 0.0, "charge_correction_eV": 0.07, "atoms": ["Sn 0.00 0.00 0.00", "As 1.23 -0.87 -2.12", "As 1.23 -0.87 2.12", "As -2.45 -0.87 0.00", "As 0.00 2.60 0.00", "Al -0.02 0.02 -4.07", "Al -0.02 0.02 4.07", "Al -1.19 3.31 -2.05", "Al 3.54 0.02 -2.02", "Al -3.52 0.02 -2.05", "Al -3.52 0.02 2.05", "Al 3.54 0.02 2.02", "Al -1.19 3.31 2.05", "Al 1.17 -3.34 2.02", "Al 1.17 -3.34 -2.02", "Al -2.33 -3.34 0.00", "Al 2.38 3.31 0.00"]}}, "run_times": ["r²SCAN relaxation of the host alone in the dipole's cell, with a search for lower electronic states, in our DFT code (576 atoms): 31 s on one H100.", "a search of a defect's sites and shapes, with the learned potential PET-MAD, 2 runs (576 atoms): 227 to 314 s each on 16 vCPUs (AMD EPYC, AMD EPYC 9755).", "r²SCAN relaxation of the defect in the dipole's cell, with a search for lower electronic states, in our DFT code, 25 runs (576 atoms): 30 to 276 s each on one H100.", "relaxations with a learned potential, and not DFT, 8 runs (576 atoms): 4 to 10 s each on one shared H100.", "r²SCAN relaxation of the host after the guest has left, in the dipole's cell, with a search for lower electronic states, in our DFT code, 3 runs (576 atoms): 38 to 41 s each on one H100.", "HSE06 single point of the defect in the dipole's cell, with a search for lower electronic states, in our DFT code, 5 runs (576 atoms): 55 to 63 s each on one H100.", "HSE06 single point of the host alone in the dipole's cell, with a search for lower electronic states, in our DFT code (576 atoms): 49 s on one H100.", "r²SCAN relaxation of carriers that the clean core traps, in the dipole's cell, with a search for lower electronic states, in our DFT code, 8 runs (576 atoms): 31 to 216 s each on one H100.", "HSE06 single point of carriers that the clean core traps, in the dipole's cell, with a search for lower electronic states, in our DFT code, 2 runs (576 atoms): 49 to 68 s each on one H100.", "dielectric-dependent r²SCAN hybrid single point of the defect in the dipole's cell, with a search for lower electronic states, in our DFT code (576 atoms): 69 s on one H100.", "dielectric-dependent r²SCAN hybrid single point of the host alone in the dipole's cell, with a search for lower electronic states, in our DFT code (576 atoms): 70 s on one H100.", "r²SCAN relaxation of the host alone in the perfect supercell, with a search for lower electronic states, in our DFT code (576 atoms): 24 s on one H100.", "r²SCAN relaxation of the defect in the perfect supercell, with a search for lower electronic states, in our DFT code, 7 runs (576 atoms): 28 to 77 s each on one H100.", "HSE06 single point of the defect in the perfect supercell, with a search for lower electronic states, in our DFT code, 3 runs (576 atoms): 49 to 55 s each on one H100.", "HSE06 single point of the host alone in the perfect supercell, with a search for lower electronic states, in our DFT code (576 atoms): 50 s on one H100.", "dielectric-dependent r²SCAN hybrid single point of the defect in the perfect supercell, with a search for lower electronic states, in our DFT code (576 atoms): 70 s on one H100.", "dielectric-dependent r²SCAN hybrid single point of the host alone in the perfect supercell, with a search for lower electronic states, in our DFT code (576 atoms): 72 s on one H100."]}